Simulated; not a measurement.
{"formula": "C6H4N2O2S", "space_group": "P2_1/c", "property": "electric field gradients and quadrupole couplings", "method": {"name": "r²SCAN+rVV10", "program": "dft", "known_error": "In our tests on 74 crystals, 83 quadrupole couplings of various elements lay typically 10% from the measured ones, and within 25% four times in five, though small ones can be far off."}, "notes": ["The gradients are for atoms at rest. Vzz is the tensor's principal value of largest size. A coupling is the size of eQVzz/h, for the isotope's tabulated quadrupole moment Q (Stone, IAEA, INDC(NDS)-0833, 2021). A site's number counts its element's sites in the structure's order.", "Our tests had no ²H, and no ¹⁴N in a molecule. Where water or a CH₃, NH₃ or NH₄ group turns, a measured coupling is an average, and can be far smaller.", "The remaining notes are on the crystal's structure and ground state.", "In a crystal of molecules, the gap in r²SCAN+rVV10 was typically 35 to 45% narrower than by G₀W₀ in our tests."], "caution": "Some of these results are doubtful; see the notes after them.", "values": {"sites": {"C1": {"Vzz_1e21_V_per_m2": -2.88, "asymmetry": 0.81}, "C2": {"Vzz_1e21_V_per_m2": 3.27, "asymmetry": 0.33}, "C3": {"Vzz_1e21_V_per_m2": -3.78, "asymmetry": 0.63}, "C4": {"Vzz_1e21_V_per_m2": 1.81, "asymmetry": 0.36}, "C5": {"Vzz_1e21_V_per_m2": -2.53, "asymmetry": 0.35}, "C6": {"Vzz_1e21_V_per_m2": 2.46, "asymmetry": 0.39}, "H1": {"Vzz_1e21_V_per_m2": 2.92, "asymmetry": 0.21, "isotope": "2H", "quadrupole_coupling_size_MHz": 0.202, "highest_NQR_line_MHz": 0.162}, "H2": {"Vzz_1e21_V_per_m2": 2.79, "asymmetry": 0.11, "isotope": "2H", "quadrupole_coupling_size_MHz": 0.192, "highest_NQR_line_MHz": 0.149}, "H3": {"Vzz_1e21_V_per_m2": 2.99, "asymmetry": 0.06, "isotope": "2H", "quadrupole_coupling_size_MHz": 0.207, "highest_NQR_line_MHz": 0.158}, "H4": {"Vzz_1e21_V_per_m2": 2.89, "asymmetry": 0.04, "isotope": "2H", "quadrupole_coupling_size_MHz": 0.2, "highest_NQR_line_MHz": 0.152}, "O1": {"Vzz_1e21_V_per_m2": 13.8, "asymmetry": 0.09, "isotope": "17O", "quadrupole_coupling_size_MHz": 8.53, "highest_NQR_line_MHz": 2.55}, "O2": {"Vzz_1e21_V_per_m2": 14.5, "asymmetry": 0.25, "isotope": "17O", "quadrupole_coupling_size_MHz": 8.97, "highest_NQR_line_MHz": 2.66}, "N1": {"Vzz_1e21_V_per_m2": -6.98, "asymmetry": 0.88, "Vzz_axis": "at 88° to the line to its nearest atom, an H", "isotope": "14N", "quadrupole_coupling_size_MHz": 3.45, "highest_NQR_line_MHz": 3.35}, "N2": {"Vzz_1e21_V_per_m2": -8.39, "asymmetry": 0.97, "Vzz_axis": "at 34° to its shortest bond (to C)", "isotope": "14N", "quadrupole_coupling_size_MHz": 4.15, "highest_NQR_line_MHz": 4.12}, "S": {"Vzz_1e21_V_per_m2": 21.3, "asymmetry": 0.53, "isotope": "33S", "quadrupole_coupling_size_MHz": 35.8, "highest_NQR_line_MHz": 18.7}}}, "structure": {"cell": {"a": 5.084, "b": 19.935, "c": 6.837, "beta": 100.98}, "sites": [["C", "4e", 0.0244, 0.1952, 0.1086], ["C", "4e", 0.0452, 0.2337, 0.6178], ["C", "4e", 0.1071, 0.6324, 0.9482], ["C", "4e", 0.1488, 0.1257, 0.6548], ["C", "4e", 0.1682, 0.0925, 0.1585], ["C", "4e", 0.2494, 0.1915, 0.6985], ["H", "4e", 0.1933, 0.5549, 0.5073], ["H", "4e", 0.261, 0.5974, 1.0134], ["H", "4e", 0.2519, 0.0788, 0.694], ["H", "4e", 0.4445, 0.2057, 0.7797], ["O", "4e", 0.1734, 0.6983, 0.9728], ["O", "4e", 0.2413, 0.158, 0.1949], ["N", "4e", 0.0835, 0.595, 0.442], ["N", "4e", 0.1768, 0.6589, 0.4766], ["S", "4e", 0.3649, 0.0277, 0.234]], "relaxed_in": "r²SCAN+rVV10", "starting_structure": "a measured one from the Crystallography Open Database"}, "ground_state": {"method": "r²SCAN+rVV10", "program": "dft", "energy_above_hull_meV_per_atom": 356, "magnetic_order": "none"}, "notes_on_the_results": {"notes": ["By Löwdin's projections, N1's p orbital along the axis of Vzz holds 1.50 electrons, and the two across it 1.18 each on average; N2's p orbital along the axis of Vzz holds 1.53 electrons, and the two across it 1.11 each on average. These counts move charge from anions to cations, so they compare only between sites with like neighbours, and to about 0.03 electron. In our tests such counts followed large changes of a gradient, but not always those of about 10%.", "Where the asymmetry is near 1, Vzz's sign and axis say little."]}, "run_times": {"this_property": ["r²SCAN+rVV10 single point with electric field gradients (60 atoms, 72 k-points): 28 s on 16 vCPUs (Intel Xeon).", "r²SCAN+rVV10 single point (60 atoms, 72 k-points): 55 s on 16 vCPUs (Intel Xeon).", "Together these used 22 vCPU-minutes."]}}